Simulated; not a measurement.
{"formula": "La2MnSi2", "space_group": "C2/m", "property": "plasma frequency and Fermi velocity", "method": {"name": "r²SCAN", "program": "The DFT code and BoltzTraP2 26.3.1", "known_error": "In our tests on 28 metals, its plasma frequencies missed the measured ones by 13% in the median and were mostly too high, most of all in the magnets Fe and FeSn, at 1.7 and 2.6 times the measured."}, "notes": ["BoltzTraP2 interpolated the bands from 5128 irreducible k-points. The sums over the Fermi surface are at 300 K, without spin–orbit coupling. The plasma frequency is Drude's, unscreened. All electrons are taken to have one mean free path λ, which isn't calculated. Correlations that make electrons heavier are left out.", "These are the figures of the magnetic order that is given, and can change much with that order.", "The remaining notes are on the crystal's structure and ground state.", "r²SCAN can give a metal moments that are too large, or that the real one lacks, and can choose the wrong order."], "caution": "Some of these results are doubtful; see the notes after them.", "structure": {"cell": {"a": 11.655, "b": 4.395, "c": 10.523, "beta": 117.61}, "sites": [["La", "4i", 0.0015, 0, 0.1712], ["La", "4i", 0.1874, 0, 0.6006], ["Mn", "4i", 0.2786, 0, 0.1328], ["Si", "4i", 0.3438, 0, 0.9291], ["Si", "4i", 0.5025, 0, 0.385]], "relaxed_in": "r²SCAN", "starting_structure": "a calculated one from the Alexandria database"}, "values": {"plasma_frequency_eV": 0.42, "rms_fermi_velocity_1e5_m_per_s": 1.62, "resistivity_times_mean_free_path_1e-16_ohm_m2": 508, "lowest_plasma_frequency_eV": 0.33, "highest_plasma_frequency_eV": 0.48, "resistivity_times_mean_free_path_along_best_axis_1e-16_ohm_m2": 431, "resistivity_times_mean_free_path_along_worst_axis_1e-16_ohm_m2": 721}, "ground_state": {"method": "r²SCAN", "program": "dft", "energy_above_hull_meV_per_atom": 9, "magnetic_order": "antiferromagnetic"}, "notes_on_the_results": {"notes": ["The plasma frequency is 0.48 eV along b, 0.44 at 11° from the normal to the ab plane and 0.33 at 11° from a, with a root mean square of 0.42. On their own k-mesh, these sums have 0.061 states per eV and atom at the Fermi level.", "The resistivity times λ is 431 × 10⁻¹⁶ Ω m² along b, 456 at 16° from the normal to the ab plane and 721 at 16° from a, with a harmonic mean of 508.", "In this method it has few carriers, whose number rests on a slight overlap of the bands, so these figures are only rough."]}, "run_times": {"this_property": ["r²SCAN single point with band energies, 15 runs (10 atoms, 432 k-points, spin-polarised): from 43 s (bands at 320 k-points) to 4.6 min (bands at 938 k-points) on 16 vCPUs, summing to 30 min.", "BoltzTraP2, band interpolation and Boltzmann transport, 4 runs (10 atoms, 8 bands): from 3 s (112 irreducible k-points) to 17 s (1,876 irreducible k-points) on 4 vCPUs (Intel Xeon), summing to 28 s.", "BoltzTraP2, band interpolation and Boltzmann transport (10 atoms, 8 bands, 5,128 irreducible k-points): 71 s on 32 vCPUs (AMD EPYC).", "Together these used 8.6 vCPU-hours."]}}